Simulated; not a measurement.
{"formula": "AuBS2", "space_group": "C2/c", "property": "refractive index and optical absorption", "method": {"name": "r²SCAN+rVV10 by independent particles, moved to HSE06's gap, without excitons, local fields, phonons or spin–orbit coupling", "program": "dft", "known_error": "In our tests on 54 crystals with direct gaps over 1.2 eV, it missed the refractive index measured below the gap by 3% on average, while Abbe numbers were about a quarter too high, and absorption near the edge was often only half the measured."}, "notes": ["Local fields would lower the index and the absorption most for light polarised perpendicular to its layers. In our tests on four layered semiconductors, that index less the one within the layers was 0.2 to 0.6 too high, so a large birefringence may be half the real one, and a small one many times too small or of the wrong sign. If p, d or f levels of Au form a band edge, spin–orbit coupling mixes them, which can shrink the spread between polarisations.", "The onsets share the error of HSE06's gap. In our tests on 150 semiconductors to which it gave 1 to 4 eV, HSE06 missed the measured gap by 0.3 eV on average, and was up to about 1 eV too narrow in ionic ones.", "Coordinates of k are in the reciprocal axes of the conventional cell.", "The remaining notes are on the crystal's structure and ground state.", "The gap in r²SCAN+rVV10 is typically 20 to 30% too narrow, by our tests."], "caution": "Some of these results are doubtful; see the notes after them.", "values": {"refractive_index_at_long_wavelengths": 2.42, "electronic_permittivity": 5.88, "refractive_index_at_589_nm": 2.59, "refractive_index_at_589_nm_by_polarisation": {"along b": 2.31, "nearly perpendicular to the ab plane": 2.7, "at 8° from a": 2.75}, "birefringence_at_long_wavelengths": 0.391, "birefringence_at_589_nm": 0.44, "abbe_number": null, "onset_of_direct_absorption_at_1_per_μm_eV": 2.63, "onset_above_band_gap_eV": 0.37, "onset_of_direct_absorption_at_10_per_μm_eV": 3.2, "direct_absorption_at_589_nm_per_μm": 0, "efficiency_of_an_ideal_solar_cell_0.5_μm_thick_by_direct_absorption_percent": 8.2}, "structure": {"cell": {"a": 7.129, "b": 9.767, "c": 5.203, "beta": 113.86}, "sites": [["Au", "4e", 0, 0.0742, 0.25], ["B", "4e", 0, 0.4957, 0.25], ["S", "8f", 0.1489, 0.3944, 0.5882]], "relaxed_in": "r²SCAN+rVV10", "starting_structure": "a calculated one from the Alexandria database"}, "ground_state": {"method": "r²SCAN+rVV10", "program": "dft", "energy_above_hull_meV_per_atom": 74, "magnetic_order": "none"}, "notes_on_the_results": {"notes": ["Every transition is moved up by 0.67 eV, which makes the least direct gap 2.63 eV, as in HSE06. The band gap in HSE06 is 2.27 eV, and without phonons nothing is absorbed between the two.", "The transition across r²SCAN+rVV10's least direct gap, at a point near k = (0.47, 0.02, 0.18), is allowed: its Kane energy 2|p|²/m is 1.14 eV, as a mean over polarisations.", "Some polarisation reaches 1 per μm at 2.63 eV, and at 2.84 eV all of them do, a spread of 0.21 eV. The first polarisation lies at 8° from c and the last along b, 90° apart.", "Up to 10 eV, the mean ε₂, smoothed, has peaks of 3.8 at 3.9 eV, 7.5 at 6.2 eV and 8.5 at 6.9 eV.", "The mean index rises by 0.2065 from 656 to 486 nm, for an Abbe number of 7.7, which doesn't count, since the crystal absorbs at or near those wavelengths.", "Sunlight (AM1.5G) offers 9.5 mA/cm² above the band gap of 2.27 eV, of which a film 500 nm thick on a mirror, with no reflection at its front, absorbs 4.6 by direct transitions. With only the radiative loss of a perfect absorber with that gap, a film's efficiency would be 8.2%. With so indirect a gap a real film also absorbs with a phonon's help, as silicon does, and could be far more efficient.", "Spin–orbit coupling, which is left out, narrows the least direct gap by 0.11 eV, and may move the onsets by as much."]}, "run_times": {"this_property": ["HSE06 single point with band energies (8 atoms, 80 k-points, bands at 4 k-points): 16 s on 16 vCPUs (AMD EPYC).", "r²SCAN+rVV10 single point with independent-particle optics, 2 runs (8 atoms, 96 k-points): 13 s (1 k-point for the optics, 14 empty bands) and 2.2 min (33 empty bands) on 4 vCPUs (AMD EPYC).", "Together these used 14 vCPU-minutes."]}}